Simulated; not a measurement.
{"formula": "BaSr2Au8Sn3", "space_group": "C2/m", "property": "electric field gradients and quadrupole couplings", "method": {"name": "r²SCAN", "program": "dft", "known_error": "These runs use's own PAW data, which differ from the ground state's."}, "notes": ["The gradients are for atoms at rest. Vzz is the tensor's principal value of largest size. A coupling is the size of eQVzz/h, for the isotope's tabulated quadrupole moment Q (Stone, IAEA, INDC(NDS)-0833, 2021). A site's number counts its element's sites in the structure's order.", "Spin–orbit coupling is left out, which can move the gradients at and beside Au and Sn. In our tests it moved some heavy elements' by next to nothing, and Bi's in Bi₂Se₃ by over half."], "caution": "Some of these results are doubtful; see the notes after them.", "structure": {"cell": {"a": 17.495, "b": 4.671, "c": 9.784, "beta": 122.92}, "sites": [["Ba", "2a", 0, 0, 0], ["Sr", "4i", 0.3002, 0, 0.3411], ["Au", "4i", 0.1215, 0, 0.3949], ["Au", "4i", 0.1373, 0, 0.8376], ["Au", "4i", 0.3497, 0, 0.7273], ["Au", "4i", 0.4912, 0, 0.3031], ["Sn", "2c", 0, 0, 0.5], ["Sn", "4i", 0.3259, 0, 0.9821]], "relaxed_in": "r²SCAN", "starting_structure": "a calculated one, made by putting other elements into a structure from the Materials Project or the Crystallography Open Database and relaxing it with the learned potential PET-OMat"}, "values": {"sites": {"Ba": {"Vzz_1e21_V_per_m2": -5.09, "asymmetry": 0.64, "isotope": "137Ba", "quadrupole_coupling_size_MHz": 29.1, "highest_NQR_line_MHz": 15.5}, "Sr": {"Vzz_1e21_V_per_m2": 1.28, "asymmetry": 0.37, "isotope": "87Sr", "quadrupole_coupling_size_MHz": 9.45, "highest_NQR_line_MHz": 1.56}, "Au1": {"Vzz_1e21_V_per_m2": 26.9, "asymmetry": 0.3, "Vzz_axis": "at 75° to its shortest bond (to Au)", "isotope": "197Au", "quadrupole_coupling_size_MHz": 356, "highest_NQR_line_MHz": 181}, "Au2": {"Vzz_1e21_V_per_m2": 10.8, "asymmetry": 0.76, "Vzz_axis": "at 73° to its shortest bond (to Sn)", "isotope": "197Au", "quadrupole_coupling_size_MHz": 142, "highest_NQR_line_MHz": 77.7}, "Au3": {"Vzz_1e21_V_per_m2": 26.2, "asymmetry": 0.36, "Vzz_axis": "at 77° to its shortest bond (to Sn)", "isotope": "197Au", "quadrupole_coupling_size_MHz": 347, "highest_NQR_line_MHz": 177}, "Au4": {"Vzz_1e21_V_per_m2": 12.6, "asymmetry": 0.31, "Vzz_axis": "at 52° to its shortest bond (to Sn)", "isotope": "197Au", "quadrupole_coupling_size_MHz": 167, "highest_NQR_line_MHz": 84.6}, "Sn1": {"Vzz_1e21_V_per_m2": -8.74, "asymmetry": 0.03}, "Sn2": {"Vzz_1e21_V_per_m2": 6.82, "asymmetry": 0.78}}}, "ground_state": {"method": "r²SCAN", "program": "dft", "energy_above_hull_meV_per_atom": 19, "magnetic_order": "none"}, "notes_on_the_results": {"notes": ["By Löwdin's projections in the DFT code, Au1's d orbitals hold 9.71 electrons, and dxy + dx²−y² − (dxz + dyz)/2 − dz² is −0.03, with z along the axis of Vzz; Au3's d orbitals hold 9.70 electrons, and dxy + dx²−y² − (dxz + dyz)/2 − dz² is −0.03, with z along the axis of Vzz; Au4's d orbitals hold 9.72 electrons, and dxy + dx²−y² − (dxz + dyz)/2 − dz² is 0.00, with z along the axis of Vzz. These counts move charge from anions to cations, so they compare only between sites with like neighbours, and to about 0.03 electron. A positive imbalance makes Vzz more positive, but uneven p orbitals, which aren't counted, often outweigh it.", "The gradient at Au1, Au2, Au3 and Au4 is less sure than the known error says. Those of linear gold(I) were 11 to 38% too small, and those of square-planar gold(III) up to 1.9 mm/s off, most of all where the measured one is near zero.", "At Ba, Sr, Sn1 and Sn2, a coarser mesh of k-points may change the gradient by up to a quarter, or by 0.04 × 10²¹ V/m² where it is small."]}, "run_times": {"this_property": ["r²SCAN single point with electric field gradients (14 atoms, 675 k-points): 28 s on 16 vCPUs (AMD EPYC).", "r²SCAN single point with electric field gradients on a coarser k-mesh as a check (14 atoms, 288 k-points): 3.8 min on 4 vCPUs (Intel Xeon).", "r²SCAN single point (14 atoms, 288 k-points): 54 s on 16 vCPUs (Intel Xeon).", "Together these used 37 vCPU-minutes."]}}